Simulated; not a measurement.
{"material": "amorphous Sb₁₈Te₈₂", "family": "chalcogenide glasses", "design": {"Ge": 0, "As": 0, "Sb": 18, "Si": 0, "Ga": 0, "chalcogens": {"Te": 100}}, "nominal_atomic_percent": {"Sb": 18, "Te": 82.0}, "method": "One small cell of this glass, which a learned potential quenched from the melt. r²SCAN-D3 in the DFT code relaxed the atoms without spin, in a cell whose volume the potential had set, and HSE06 was run on the result. A gap lies between a cell's highest filled and lowest empty levels at Γ. The gap without tail states leaves about four orbitals per hundred atoms out of each band. The formation energy is from the elements' crystals, with no correction. The quench is many orders of magnitude faster than any real melt's, and the glass has no hydrogen or pores, so a deposited film may be denser or lighter. This composition may crystallise or unmix when it is really melted. In tests r²SCAN-D3 lowered the potential's resting cells by 20 to 75 meV/atom, so the potential's structures are approximate. No glass with Sb and without Ge was compared with measurements. In such selenides this potential has given Sb four Se at 2.72 Å, where measured Ge–Ga–Sb–Se glasses have three at 2.58 Å, so this network may be its artefact.", "check_against_measurements": "None of these values has been checked against measurements.", "atoms_in_the_cell": {"Sb": 14, "Te": 64}, "shows_crystalline_order": false, "formation_energy_ev_per_atom": 0.039, "r2scan_gap_ev": 0.274, "r2scan_gap_without_tail_states_ev": 0.871, "hse06_gap_ev": 0.39, "hse06_gap_without_tail_states_ev": 1.14, "relaxation": {"converged": true, "steps": 20, "energy_change_ev": -3.737, "largest_force_left_ev_per_angstrom": 0.046}, "structure_from_the_learned_potential": {"cubic_cell_side_angstrom": 13.935, "positions_angstrom": {"Sb": [[5.336, 13.739, 7.967], [2.058, 4.378, 12.58], [10.952, 3.104, 4.382], [4.923, 3.203, 5.455], [2.026, 8.156, 12.905], [9.308, 7.601, 4.874], [5.335, 9.664, 1.494], [11.893, 5.012, 13.688], [12.63, 0.932, 12.604], [7.351, 0.048, 1.736], [11.844, 13.191, 2.964], [13.217, 6.661, 3.825], [0.709, 2.547, 2.214], [3.572, 6.146, 2.456]], "Te": [[7.765, 1.972, 3.937], [2.826, 6.816, 9.763], [8.267, 10.841, 7.603], [12.21, 10.51, 4.488], [4.816, 5.372, 13.624], [1.214, 12.093, 0.409], [8.514, 8.018, 9.518], [1.621, 10.717, 11.818], [12.633, 9.03, 2.102], [11.869, 7.769, 6.314], [8.934, 1.532, 7.731], [13.204, 3.763, 11.461], [1.145, 10.49, 4.997], [2.052, 1.73, 13.579], [8.355, 6.847, 13.841], [9.865, 1.15, 11.958], [7.131, 5.646, 10.037], [11.314, 11.509, 10.463], [1.089, 12.036, 7.294], [4.5, 13.662, 2.502], [6.372, 2.45, 8.494], [10.524, 3.018, 9.592], [11.676, 2.148, 1.713], [4.945, 11.107, 3.968], [3.856, 3.755, 10.246], [6.335, 7.061, 3.258], [9.306, 4.868, 12.142], [7.643, 13.22, 6.063], [2.278, 9.516, 8.731], [11.441, 0.438, 5.779], [4.772, 0.861, 11.86], [8.733, 10.086, 1.193], [4.978, 10.172, 8.274], [4.934, 12.12, 13.915], [8.813, 11.689, 3.492], [8.905, 9.017, 12.088], [4.942, 8.0, 12.517], [7.84, 4.022, 1.944], [2.306, 6.959, 5.092], [1.967, 2.224, 8.845], [5.44, 10.912, 11.116], [5.97, 6.193, 7.342], [12.267, 12.093, 0.086], [3.837, 3.245, 2.799], [13.189, 13.536, 10.113], [0.328, 0.743, 6.057], [9.215, 12.606, 13.499], [12.551, 7.814, 10.086], [6.598, 2.269, 0.03], [6.971, 13.206, 10.628], [2.811, 13.683, 9.937], [11.328, 5.103, 7.578], [2.586, 4.584, 6.561], [3.781, 0.621, 5.628], [10.534, 5.895, 2.906], [5.54, 8.606, 5.524], [2.48, 9.028, 1.72], [0.679, 5.42, 1.297], [13.698, 3.765, 4.963], [0.269, 5.944, 8.795], [8.522, 5.307, 6.347], [12.629, 7.786, 12.878], [0.807, 13.531, 3.184], [11.035, 11.202, 7.698]]}}, "structure_relaxed_by_dft": {"cubic_cell_side_angstrom": 13.935, "positions_angstrom": {"Sb": [[5.757, 13.856, 8.329], [2.081, 4.578, 12.635], [10.892, 2.905, 4.492], [4.605, 3.66, 5.012], [2.23, 7.906, 12.514], [9.193, 7.701, 4.872], [5.19, 9.561, 1.494], [11.788, 5.057, 13.441], [12.788, 0.777, 12.8], [7.149, 13.63, 1.777], [11.881, 13.162, 2.718], [12.893, 6.763, 3.712], [0.318, 2.605, 2.1], [2.872, 6.55, 2.743]], "Te": [[7.918, 1.743, 4.015], [2.942, 7.041, 9.591], [8.839, 10.132, 7.719], [12.273, 10.7, 4.268], [4.593, 5.424, 0.172], [1.384, 12.088, 0.073], [9.875, 7.085, 9.615], [1.745, 10.604, 11.646], [12.318, 9.049, 2.024], [11.757, 7.704, 6.145], [8.98, 1.519, 7.676], [13.079, 3.528, 11.481], [1.49, 10.741, 4.467], [2.231, 1.703, 13.318], [9.338, 7.676, 13.685], [9.982, 0.934, 12.289], [7.413, 5.846, 10.277], [11.734, 11.417, 10.669], [1.004, 12.132, 6.966], [4.212, 13.907, 3.276], [6.629, 2.615, 8.771], [10.87, 2.652, 9.428], [11.258, 2.398, 1.64], [4.438, 11.203, 4.365], [3.887, 4.107, 10.326], [5.621, 6.839, 3.449], [8.579, 5.064, 12.712], [7.599, 12.123, 6.246], [2.305, 9.59, 8.52], [11.493, 0.242, 5.695], [4.666, 1.091, 12.104], [8.294, 9.595, 1.775], [4.922, 10.477, 8.191], [4.946, 12.096, 0.149], [8.708, 11.726, 3.67], [9.073, 9.167, 11.321], [5.296, 7.927, 12.911], [7.46, 3.663, 2.082], [1.827, 7.584, 5.312], [2.331, 2.401, 8.72], [5.151, 11.147, 11.167], [5.966, 6.292, 7.508], [12.368, 11.901, 0.002], [3.55, 2.99, 2.477], [13.487, 13.534, 10.274], [0.328, 0.839, 6.112], [9.231, 12.585, 13.765], [12.907, 8.275, 9.666], [6.931, 1.992, 13.849], [7.243, 12.917, 10.607], [3.24, 13.762, 9.851], [11.426, 4.859, 7.672], [2.527, 5.026, 6.465], [3.659, 1.087, 5.9], [10.16, 5.748, 3.006], [5.514, 8.498, 5.767], [2.169, 9.039, 1.518], [0.245, 5.567, 1.056], [13.704, 3.678, 4.733], [0.003, 5.815, 8.707], [8.141, 5.361, 6.06], [13.062, 7.676, 12.412], [0.711, 13.739, 2.791], [11.441, 11.075, 7.863]]}}, "run_times": ["a learned potential's quench at 0.5 K/ps in LAMMPS, 4 melts to a run, 4 runs (400 atoms): 7,169 to 7,253 s each on 4 vCPUs (AMD EPYC).", "a learned potential's quench of 6 small cells in LAMMPS (79 atoms): 345 s on 4 vCPUs (AMD EPYC).", "r²SCAN-D3 relaxation, 6 runs (78 to 79 atoms): 245 to 632 s each on 16 vCPUs (AMD EPYC, Intel Xeon).", "r²SCAN-D3 single point, 6 runs (78 to 79 atoms): 10 to 37 s each on 16 vCPUs (AMD EPYC, Intel Xeon).", "HSE06 single point, 6 runs (78 to 79 atoms): 29 to 48 s each on 16 vCPUs (AMD EPYC)."]}